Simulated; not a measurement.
{"formula": "Ho(OH)S", "space_group": "P2_1/m", "property": "refractive index and optical absorption", "method": {"name": "r²SCAN by independent particles, moved to HSE06's gap, without excitons, local fields, phonons or spin–orbit coupling", "program": "our DFT code", "known_error": "We have no test with 4f electrons held in the core, and in our tests on 54 other crystals with direct gaps over 1.2 eV, it missed the refractive index measured below the gap by 3% on average."}, "notes": ["The 4f electrons of Ho are held in the core, so every transition from or to them is missing, and the real crystal can absorb light below these onsets.", "The onsets share the error of HSE06's gap. In our tests on six semiconductors with 4f electrons in the core, HSE06's gap was narrower than the measured one, mostly an edge of absorption, by 0.35 eV on average and by up to 0.6.", "Coordinates of k are in the reciprocal axes of the conventional cell.", "The remaining notes are on the crystal's structure and ground state.", "Ho is calculated as trivalent, with its 4f electrons held in the core, so their moment and levels are left out. Its PAW file is pslibrary's, regenerated with an added f projector that was set by agreement with VASP.", "The gap in r²SCAN is usually too narrow, but the 4f levels that are left out, above all Pr's and Tb's, can really lie inside a wide gap, and make the real one narrower still."], "values": {"refractive_index_at_long_wavelengths": 2.12, "electronic_permittivity": 4.49, "refractive_index_at_589_nm": 2.19, "refractive_index_at_589_nm_by_polarisation": {"perpendicular to the ab plane": 2.1, "along b": 2.14, "along a": 2.32}, "birefringence_at_long_wavelengths": 0.187, "birefringence_at_589_nm": 0.221, "abbe_number": 23, "onset_of_direct_absorption_at_1_per_μm_eV": 4.32, "onset_above_band_gap_eV": 0.63, "onset_of_direct_absorption_at_10_per_μm_eV": 4.66, "direct_absorption_at_589_nm_per_μm": 0, "efficiency_of_an_ideal_solar_cell_0.5_μm_thick_by_direct_absorption_percent": 0.0}, "structure": {"cell": {"a": 5.418, "b": 3.892, "c": 6.283, "beta": 113.63}, "sites": [["Ho", "2e", 0.1483, 0.25, 0.2843], ["O", "2e", 0.8203, 0.25, 0.909], ["H", "2e", 0.6348, 0.25, 0.8935], ["S", "2e", 0.6928, 0.25, 0.3674]], "relaxed_in": "r²SCAN", "starting_structure": "a calculated one, made by putting other elements into a structure from the Materials Project or the Crystallography Open Database and relaxing it with the learned potential PET-OMat"}, "ground_state": {"method": "r²SCAN", "program": "our DFT code", "energy_above_hull_meV_per_atom": 3, "magnetic_order_without_4f_moments": "none"}, "notes_on_the_results": {"notes": ["Every transition is moved up by 0.72 eV, which makes the least direct gap 4.24 eV, as in HSE06. The band gap in HSE06 is 3.69 eV, and without phonons nothing is absorbed between the two.", "The transition across r²SCAN's least direct gap, at a point near k = (0.06, 0.29, −0.01), is weak: its Kane energy 2|p|²/m is 0.08 eV, as a mean over polarisations. The first transition at that point whose mean Kane energy is 1 eV or more lies 0.22 eV higher.", "Some polarisation reaches 1 per μm at 4.27 eV, and at 4.98 eV all of them do, a spread of 0.70 eV. The first polarisation lies along b and the last nearly perpendicular to the ab plane, 90° apart.", "Up to 11 eV, the mean ε₂, smoothed by 0.1 eV, has peaks of 6.5 at 6.5 eV and 5.7 at 9.5 eV."]}, "run_times": {"this_property": ["Our DFT code, HSE06 single point with band energies (8 atoms, 48 k-points, bands at 4 k-points): 24 s on 16 vCPUs (Intel Xeon).", "Our DFT code, r²SCAN single point with independent-particle optics (8 atoms, 144 k-points, 72-point k-mesh for the optics, 60 bands, k·p interpolation between the k-points): 44 s on 4 vCPUs (Intel Xeon).", "Our DFT code, r²SCAN single point with independent-particle optics (8 atoms, 144 k-points, 1 k-point for the optics, 25 empty bands): 11 s on 4 vCPUs (Intel Xeon).", "Together these used 10 vCPU-minutes."]}}